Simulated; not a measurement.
{"title": "A matched pair for the selective deposition of Mo: MoCl₅, with butanal as the inhibitor, on Mo(110) and on AlN", "precursor": "MoCl₅ [molybdenum pentachloride]", "inhibitor": "butanal", "co-reactant": "H₂ [hydrogen]", "series": ["Selective deposition: MoCl₅ [molybdenum pentachloride], after each inhibitor, on two surfaces. The first is bare Mo(110), and the second is AlN(0001), with NH₂ on three in four of the top Al atoms and NH₃ on the rest", "Selective deposition: MoCl₅ [molybdenum pentachloride], after butanal, on two surfaces. The first is bare Mo(110), and the second is each member in turn"], "method": "Plane-wave PAW DFT, on periodic slabs. Learned potentials quenched any glass and proposed the poses and paths, and r²SCAN+rVV10 refined the lowest, so it gives the structures, bond lengths and charges. The other functionals' energies are single points on those structures, with hybrids only where the slab has a gap. A lower pose or path may exist, and only a few sorts of first reaction were searched. On a layer those were up to three sorts at what is left of the surface, and one attack on the inhibitor.", "known_errors": "Such calculations failed our test of whether they predict a measured selectivity. A kinetic rule, which we fixed beforehand, turned their energies into a call of growth on one surface, on the other, or with no selectivity. It was right for 22 of 50 published cases (44%), where always saying “no selectivity” is right for 25. Of the 25 selective cases it got 6 and had 3 backwards, and it called 9 of the other 25 selective. Where all the functionals agreed it was right for 19 of 38. On 24 further cases it got 11, as does that same guess. This tests the slabs, the energies and that rule together, and says nothing of any one energy's accuracy. The simpler comparisons of rates that are given here weren't tested themselves, and neither they nor the methods' agreement should be read as a forecast of whether or where a film grows. Each surface is one small, ideal patch, which is taken to stay as it is. A rate is that of the most reactive site that was found, however scarce, so a face with few such sites can seem as reactive as one with many. Steps, grain boundaries, dirt, later reactions, the precursor's decomposition in the gas and the growth of nuclei are left out, so a ratio of first steps' rates isn't a film's selectivity. This method's transition states missed our check against measurements: r²SCAN+rVV10 put 18 of 19, mostly of small molecules on silicon and metals, lower against the gas than experiments do, and was off by 0.38 eV on average (76% of their mean size, or 3.7 decades in a rate at 250 °C), and rev-vdW-DF2 by 0.30 eV (59%). A second check judged r²SCAN+rVV10's mean errors by pass marks that we fixed beforehand. Its measurements are mostly of small molecules, and its desorptions mostly of weakly bound ones, near 200 K. The 55 free-energy barriers to desorption from metals were 22% off, mostly too high, which passes, but is no better than guessing one value for all (rev-vdW-DF2 was 30% off, mostly too low, and misses). Without Au and Ag r²SCAN+rVV10's error is 32%, which would miss. The 31 on bare oxides and graphite were 18% off, which passes (rev-vdW-DF2 was 29% off, and misses). The 20 prefactors of desorption were 1.5 decades off, mostly too high, which only just passes, but is no better than guessing one value for all. The 16 free-energy barriers to a first reaction on metals were 26% off, mostly too low, which misses (rev-vdW-DF2 was 26% off, mostly too low, and misses). The 14 free-energy barriers to a layer's decomposition on metals were 51% off, mostly too high, which misses, and is no better than guessing one value for all (rev-vdW-DF2 was 50% off, and misses). The worst was four times too high, in a perfect layer that left its fragments no free site, and 3 more layers gave no value. The 10 chances that a precursor reacts at a collision were 4.2 decades off, too high in 8, which misses, and is no better than guessing one value for all (rev-vdW-DF2 was 4.0 decades off, too high in 8, and misses). About half of those references are our estimates from the dose that saturates a face, whereas the calculation is for its best site. The 12 chances that H₂ or CH₄ reacts at a collision with a metal were 1.6 decades off, too high in 12, which passes (rev-vdW-DF2 was 1.0 decades off, too high in 10, and passes). The 43 full layers' densities were 27% off, which misses. On metals the outcome was right for 42 of 43 molecules that react on heating, and 18 of 27 that leave whole, which misses. Another 5 of its slowest cases hadn't ended. No rate was checked for a precursor of Mo, Ru or Hf, on a native oxide, or for any precursor on a layer.", "definitions": "Energies are electronic ones, in eV, with no zero-point term. A binding energy, a top and a reaction energy count from the surface and the molecule apart, and are negative where they lie lower. A reaction's top is its highest saddle, or what stands in for one, and its products may lie higher still. Its barrier is that top above the whole molecule's bound state, as it's given. No barrier was searched between that state and the gas or a path's start, so the desorption barrier is taken as the binding's size. A reaction's values are those of the site where its path was followed, and its product may lie lower at another. A table of the fastest reaction's rates takes each method's own fastest at each temperature. Where an earlier saddle is given, though, it does lie between the gas and the bound state, and the top is the highest after it. But on a layer each reaction's way in from the gas was followed too, and gives the top where it's the harder step. A layer's loss counts from the intact layer, with any co-reactant apart. It's that of one of the better-held molecules, so a weaker one may go sooner, and the last ones later. A method that has no value for it is given r²SCAN+rVV10's in the fates. Those and the uptakes are a freshly dosed layer's, before any co-reactant. A star marks what is bound to the surface, and ·H a molecule or ligand that has taken up a hydrogen.", "rates": {"about": "Rates are by transition-state theory, from each named method's energies on r²SCAN+rVV10's structures, with a value for each temperature. The spread is the range of the methods' logarithms. rev-vdW-DF2 and optB88-vdW are close kin, so their agreement shows little. Gases are ideal, with their translation, rigid rotation, symmetry number and spin. Calculated vibrations are r²SCAN+rVV10's harmonic ones, of the whole molecule and of the surface's light atoms that it engages. A small imaginary one counts as real, and any under 50 cm⁻¹ is raised to that. Vibrations from the clean face are r²SCAN+rVV10's harmonic ones for the same sort of state without the inhibitor, so they leave out any entropy that crowding takes. Estimated vibrations come from a rule of ours, which turns a gas's rigid motions into soft vibrations and is fitted to calculated ones, so their prefactors are only typical ones. On 919 calculated states, most of them outside that fit, it misses the free energy's thermal part by 12% on average (about 13-fold in a rate at 280 °C), and by far more with bulky ligands, so it's shifted to match a like calculated state where there is one. Every site is taken to cover 0.2 nm², to match the calculated one, to ignore its neighbours and to trap each molecule that strikes it while it's empty. Desorption follows from that by detailed balance. Where an earlier saddle lies between the gas and the bound molecule, desorption has to cross that too. “At once” marks a constant over kT/h, about 10¹³ s⁻¹, where this theory fails and no spread is given. A reaction's rate is how fast an unreacted site is converted for good, if that were its only reaction. A product can fall back until its by-product leaves, or until a further step uses it up, which is assumed to take a second. Only the time that a site spends unreacted is counted, unless a reaction's note says otherwise, so a rate can exceed that step's. A reaction with no barrier, whose product lies below the bound molecule, is taken straight from the gas, with no wait as that molecule, so its rate is an upper limit. A layer's group that leaves as a molecule counts as lost only once it's in the gas. An H atom that splits off an arriving molecule on a metal is assumed not to return. The rate includes the wait for a molecule, so it can't exceed the collisions, and methods that all reach that limit may still differ on the barrier. Tunnelling, other conformers and a weakly bound molecule's free gliding are left out, so the spread isn't the whole error. These are single steps on an ideal face, and not rates of growth.", "celsius": [250, 400, 550], "pressures_Pa": {"precursor": 10, "inhibitor": 100, "co-reactant": 100}}, "surfaces": {"Mo(110)": {"is": "bare Mo(110)", "work_function_eV": {"r²SCAN+rVV10": 4.74}}, "AlN": {"is": "AlN(0001), with NH₂ on three in four of the top Al atoms and NH₃ on the rest", "note": "The slab is undoped, so the field of the crystal's spontaneous polarisation isn't screened by carriers. Its lowest empty level lies at its back, which narrows its gap and can take an adsorbate's electron.", "slab's_band_edges_from_the_vacuum_eV": {"r²SCAN+rVV10": {"highest_filled": -5.23, "lowest_empty": -2.35}, "HSE06-D3(BJ)": {"highest_filled": -5.87, "lowest_empty": -2.41}}}}, "precursor_on_the_clean_surfaces": {"Mo(110)": {"cell": "1.12 nm², 64 atoms before the gas, 3×3 k-points and 510 eV", "doubts": ["Some of these results are doubtful; see the notes after them."], "whole_molecule": {"held_by": "4 bonds between its Mo and the face's Mo and 8 bonds between its Cl and the face's Mo", "shortest_distances_Å": {"its Mo to the face's Mo": 2.58, "its Cl to the face's Mo": 2.41}, "its_most_stretched_bond": "Mo–Cl, by 16%", "bader_charge_of_the_bound_molecule_e": -1.8, "binding_energy_eV": {"r²SCAN+rVV10": -6.78, "rev-vdW-DF2": -6.31, "optB88-vdW": -6.23, "spread": "0.55 eV (8%)"}, "vibrations": "calculated", "desorption": {"log10_prefactor_per_second_at_400_C": 17.4, "log10_rate_constant_per_second": {"r²SCAN+rVV10": [-46.6, -32.3, -23.3], "rev-vdW-DF2": [-42.0, -28.8, -20.4], "optB88-vdW": [-41.3, -28.2, -19.9], "spread": [5.3, 4.1, 3.4]}}}, "fastest_reaction_by_r²SCAN+rVV10_at_400_C": {"equation": "MoCl₅ → MoCl₄* + Cl*", "doubts": ["Some of these results are doubtful; see the notes after them."], "sort": "scission of its Mo–Cl bond", "bader_charge_of_the_gas's_atoms_at_its_end_e": -2.19, "reaction_energy_eV": {"r²SCAN+rVV10": -7.56, "rev-vdW-DF2": -6.98, "optB88-vdW": -6.85, "spread": "0.71 eV (9%)"}, "vibrations": "calculated", "notes_on_the_results": {"doubts": ["No barrier was found on the path to its product, so its rate is an upper limit."]}}, "notes_on_the_results": {"doubts": ["The search for poses also met a reacted state (MoCl₅ → MoCl₃* + Cl* + Cl*) at about -7.7 eV in r²SCAN+rVV10, below the bound molecule and every product on the surface that is given. No path to it is given, so the molecule may be held more firmly than these values and rates suggest."]}}, "AlN": {"cell": "1.00 nm², 144 atoms before the gas, 1×1 k-points and 510 eV", "doubts": ["Some of these results are doubtful; see the notes after them."], "whole_molecule": {"held_by": "1 bond between its Mo and the face's N and 9 hydrogen bonds between its Cl and the face's H", "shortest_distances_Å": {"its Mo to the face's N": 1.83, "its Cl to the face's H": 1.93}, "its_most_stretched_bond": "Mo–Cl, by 9%", "bader_charge_of_the_bound_molecule_e": -0.87, "binding_energy_eV": {"r²SCAN+rVV10": -1.38, "rev-vdW-DF2": -1.12, "optB88-vdW": -1.27, "HSE06-D3(BJ)": -1.76, "spread": "0.64 eV (46%)"}, "vibrations": "calculated"}, "fastest_reaction_by_r²SCAN+rVV10_at_400_C": {"equation": "N–H* + MoCl₅ → N–MoCl₄* + HCl", "doubts": ["Some of these results are doubtful; see the notes after them."], "sort": "exchange of its Cl with the face's N–H", "lengths_at_its_top_Å": {"N–H, parting": 1.05, "Mo–Cl, parting": 2.37, "Mo–N, forming": 1.94}, "reaction_energy_with_the_by_product_in_the_gas_eV": {"r²SCAN+rVV10": -1.78, "rev-vdW-DF2": -1.54, "optB88-vdW": -1.69, "HSE06-D3(BJ)": -2.24, "spread": "0.70 eV (39%)"}, "desorption_barrier_of_the_by_product_eV": {"r²SCAN+rVV10": 0.43, "rev-vdW-DF2": 0.4, "optB88-vdW": 0.47, "HSE06-D3(BJ)": 0.43, "spread": "0.07 eV (16%)"}, "vibrations": "calculated", "log10_prefactor_per_second_at_400_C": 13.7, "notes_on_the_results": {"doubts": ["Its path starts from a form in which a proton has moved. The one way there that DFT traced has a saddle above the rest of its path, at about -0.19 eV in r²SCAN+rVV10. The bound molecule lies behind that too, so it counts in the rate from the gas, but not in the barrier from there. Another way might be lower."]}}, "other_reactions": [{"equation": "MoCl₅ → MoCl₄(NH)* + Cl*, with what it took from the face in brackets", "doubts": ["Some of these results are doubtful; see the notes after them."], "r²SCAN+rVV10": {"reaction_energy_eV": -2.83}, "notes_on_the_results": {"doubts": ["Its reaction energy is that of a lower form of the product, to which no way was calculated."]}}], "notes_on_the_results": {"doubts": ["2 of the face's protons moved to, or well towards, another atom under the bound molecule. The binding includes that, and no barrier to it was searched for."]}}}, "inhibitor_on_the_clean_surfaces": {"Mo(110)": {"cell": "1.12 nm², 64 atoms before the gas, 3×3 k-points and 540 eV", "whole_molecule": {"held_by": "2 bonds between its O and the face's Mo and 4 bonds between its C and the face's Mo", "shortest_distances_Å": {"its O to the face's Mo": 2.08, "its C to the face's Mo": 2.26}, "its_most_stretched_bond": "C–O, by 18%", "bader_charge_of_the_bound_molecule_e": -1.02, "binding_energy_eV": {"rev-vdW-DF2": -2.31, "optB88-vdW": -2.25}, "vibrations": "calculated", "desorption": {"log10_prefactor_per_second_at_400_C": 18.4, "log10_rate_constant_per_second": {"r²SCAN+rVV10": [-6.2, -0.7, 2.7], "rev-vdW-DF2": [-3.4, 1.5, 4.5], "optB88-vdW": [-2.9, 1.9, 4.9], "spread": [3.3, 2.2]}}}, "fastest_reaction_by_r²SCAN+rVV10_at_400_C": {"equation": "butanal → C₄H₇O* + H*, by C–H scission", "doubts": ["Some of these results are doubtful; see the notes after them."], "sort": "scission of one of its C–H bonds", "lengths_at_its_top_Å": {"C–H, parting": 1.58}, "reaction_energy_eV": {"r²SCAN+rVV10": -2.87, "rev-vdW-DF2": -2.55, "optB88-vdW": -2.48, "spread": "0.39 eV (14%)"}, "vibrations": "calculated", "log10_prefactor_per_second_at_400_C": 13.2, "notes_on_the_results": {"doubts": ["By r²SCAN+rVV10 at 400 °C its H could return within a second, so its rate holds only if that H is carried off."]}}}}, "inhibitor_layers": {"Mo(110)": {"form": "a layer of C₄H₇O from butanal, held by O–Mo and C–Mo bonds (butanal → C₄H₇O* + ½ H₂)", "molecules_in_the_cell": 9, "molecules_per_nm2": 5.9, "height_Å": 5.9, "bonds_to_the_face": {"C–Mo": {"for_each_molecule": 2.0, "mean_Å": 2.39}, "O–Mo": {"for_each_molecule": 2.4, "mean_Å": 2.19}}, "share_of_the_face_hidden_from_above": 1.0, "widest_opening_from_above_Å": 0.3, "widest_opening_with_one_missing_Å": 0.4, "energy_of_adding_the_first_eV": {"r²SCAN+rVV10": -2.38, "rev-vdW-DF2": -2.19, "optB88-vdW": -2.13, "spread": "0.25 eV (11%)"}, "loss_by_H₂": {"equation": "C₄H₇O* + H₂ → butanal + H*", "doubts": ["Some of these results are doubtful; see the notes after them."], "reaction_energy_with_the_by_product_in_the_gas_eV": {"r²SCAN+rVV10": 0.95, "rev-vdW-DF2": 0.86, "optB88-vdW": 1.01, "spread": "0.15 eV (16%)"}, "vibrations": "calculated", "log10_rate_per_molecule_per_second": {"r²SCAN+rVV10": [-3.7, -1.8, -0.6], "rev-vdW-DF2": [-4.6, -2.5, -1.1], "optB88-vdW": [-1.7, -0.5]}, "notes_on_the_results": {"doubts": ["Its saddle is very loose, or another motion's.", "This is of H₂'s binding. No bound state of the whole molecule was found.", "The layer is crowded, in that its weakest molecule gains 1.8 eV less than a lone one in r²SCAN+rVV10. Any one molecule's loss can relieve that, so a fast loss may only thin the layer."]}}}, "AlN": {"no_layer": "No layer was built, since by r²SCAN+rVV10 the whole molecule leaves within a second even at 100 °C, and no reaction that was found would leave a lasting product within an hour at 1 kPa and up to 400 °C."}}, "precursor_on_a_layer_with_one_molecule_missing": {"Mo(110)": {"cell": "1.54 nm², with 184 atoms in the slab and its layer, 2×2 k-points and a cutoff of 540 eV", "doubts": ["Some of these results are doubtful; see the notes after them."], "whole_molecule": {"held_by": "the charge that it has traded with the surface, with no bond or hydrogen bond, going by distances", "shortest_distances_Å": {"its Cl to an inhibitor's H": 2.66}, "height_of_its_Mo_above_the_undisturbed_layer's_highest_heavy_atom_Å": 1.1, "bader_charge_of_the_bound_molecule_e": -0.81, "binding_energy_eV": {"r²SCAN+rVV10": -1.83, "rev-vdW-DF2": -1.4, "optB88-vdW": -1.67, "spread": "0.43 eV (23%)"}, "vibrations": "estimated", "desorption": {"log10_prefactor_per_second_at_400_C": 16.8, "log10_rate_constant_per_second": {"r²SCAN+rVV10": [0.6, 4.2], "rev-vdW-DF2": [4.7, 7.5, 9.1], "optB88-vdW": [2.2, 5.5, 7.5]}}}, "fastest_reaction_by_r²SCAN+rVV10_at_400_C": {"doubts": ["Some of these results are doubtful; see the notes after them."], "sort": "scission of its Mo–Cl bond", "reaction_energy_eV": {"r²SCAN+rVV10": -2.86, "rev-vdW-DF2": -2.04, "optB88-vdW": -2.21, "spread": "0.82 eV (29%)"}, "vibrations": "from the clean face and estimated", "log10_prefactor_per_second_at_400_C": 12.4, "notes_on_the_results": {"doubts": ["A constrained structure stands in for its transition state, so its rate is rough.", "Its top is a structure with the whole precursor held where its way in between the inhibitors was hardest in the learned potential. That top, and so the barrier, are those of getting in between the inhibitors, and not of the change in bonds.", "The search moved inhibitors by up to 1.9 Å across the face, and the energies include that. No barrier to those moves was calculated, so the layer may block more than this shows.", "Other bonds changed too, or an inhibitor was pushed up, and the energies include that."]}}, "notes_on_the_results": {"doubts": ["The bound precursor is partly or wholly an ion, with no bond to the face or the layer. Such ions repel, so this binding holds only for about one to a cell, and doesn't show that they would fill the sites. No hybrid checked that transfer of charge, which semilocal functionals tend to overstate."]}}}, "comparison": {"about": "These are calculated steps on ideal slabs, and no forecast of whether or where a film grows, even where the methods agree. A rule that we built on such steps called 22 of 50 published cases of selective deposition rightly (44%), where always saying “no selectivity” gets 25. What follows comes from the same states as the rates above. The precursor's uptake is how often an empty site gains it for at least a second. Where the bound molecule stays that long, every collision is assumed to count, less any that a calculated saddle before that state turns back. Otherwise it's the collisions times the chance of its likeliest reaction that leaves its central atom there. It has a range where a product can fall back or carry that atom off, or where the whole molecule, if it ignored its neighbours, would fill most sites but leaves within a second, as the further step that uses that state up takes a second or no time. Where r²SCAN+rVV10 has a by-product leave within that second, its calculated exit is the further step, and gives no range. By our own criterion the inhibitor stays where a lone molecule takes the layer's form within 100 s at 100 Pa, and then can't return to the gas within a second. A form that loses an H to a metal, or an acidic one to a bare metallic nitride's N or a metal's adsorbed O (whose hop to the metal is assumed), stays instead unless it's over 0.2 eV uphill in free energy, with that H adsorbed or gone as H₂ at 0.1 Pa, and always where we lack the H's energy. The layer is then taken to be complete, unless heat removes one of its molecules, or takes one over the top of a scission on a metal (other than a β hydrogen's), within a second, which may only thin it, and the precursor then has no rate. Nor has it where a form that wouldn't last crosses such a top, or loses one of two fragments other than H, sooner than it returns to the gas. Otherwise, where no form stays the surface is taken to be clean, though a few molecules may still break there, and where only another form does, whose layer wasn't calculated, the precursor has no rate. A layer is full by our own cut-off on what a further molecule gains, and a missing molecule's site is as it was before the inhibitor came. Further bonds, cross-links and reactions of a molecule's leftover ligands are left out, and only a few sorts of loss were searched. A form that has given off a by-product is assumed not to return, though on a hydroxylated oxide it might, by taking a neighbouring OH's proton.", "the_inhibitor's_fate": {"Mo(110)": {"note": "These leave out its decomposition, which has no calculated rate.", "r²SCAN+rVV10": ["stays unless it decomposes", "stays but may not fill its layer", "stays but may not fill its layer"], "rev-vdW-DF2": ["stays but may not fill its layer", "stays but may not fill its layer", "stays but may not fill its layer"], "optB88-vdW": ["stays but may not fill its layer", "stays but may not fill its layer", "stays but may not fill its layer"]}, "AlN": {"r²SCAN+rVV10": ["reacts too slowly to stay", "reacts too slowly to stay", "reacts too slowly to stay"], "rev-vdW-DF2": ["reacts too slowly to stay", "reacts too slowly to stay", "reacts too slowly to stay"], "optB88-vdW": ["reacts too slowly to stay", "reacts too slowly to stay", "reacts too slowly to stay"], "HSE06-D3(BJ)": ["reacts too slowly to stay", "reacts too slowly to stay", "reacts too slowly to stay"], "ωB97M-V": ["reacts too slowly to stay", "reacts too slowly to stay", "reacts too slowly to stay"]}}, "log10_of_the_precursor's_uptake_on_Mo(110)_over_that_on_AlN": {"without the inhibitor": {"r²SCAN+rVV10": [3.8], "rev-vdW-DF2": [4.6, 4.7, 4.7], "optB88-vdW": [2.9, 3.4]}}, "at_400_C": {"the inhibitor": "By r²SCAN+rVV10, on Mo(110) the inhibitor stays but may not fill its layer, and on AlN it reacts too slowly to stay. On Mo(110) H₂ removes a better-held molecule of the layer in very roughly 10^2 s (C₄H₇O* + H₂ → butanal + H*, +0.9 eV), which may only thin it, as it's crowded. What that leaves can differ from the calculated gap. On Mo(110) the full layer's free energy is about 0.4 eV a cell above that of 6 of its 9 molecules, with its by-product at 0.1 Pa, so it may not fill. On Mo(110) no rate is given for the layer's loss by heat. On AlN the inhibitor might stay by a reaction that was only partly calculated. The film's own surface is like Mo(110), so in this model further doses of the inhibitor would fare on the film as they do there.", "without the inhibitor": "By r²SCAN+rVV10, on Mo(110) the precursor binds by 6.8 eV and stays, and is assumed to be taken up at every collision, which is an upper limit, as any barrier on its way in is left out. On AlN the precursor is taken up by reacting (N–H* + MoCl₅ → N–MoCl₄* + HCl), at about 10^1 s⁻¹. On AlN that reaction may have an easier way than the one that is given, so the rate may be too low. Its calculated uptake is at least tenfold faster on Mo(110) by all 3 methods. It's over 1 s⁻¹ on both by r²SCAN+rVV10 and optB88-vdW."}}, "run_times": {"about": "Measured hours of all the calculations that this pair draws on, most of which other records share. A card is a GPU.", "programs": ["dft", "dft", "PET-MAD-S 1.6.0", "simple-dftd3 1.7"], "r²SCAN+rVV10": {"core_hours": 1614.26, "card_hours": 0.29}, "rev-vdW-DF2": {"core_hours": 234.65}, "optB88-vdW": {"core_hours": 185.27}, "HSE06-D3(BJ)": {"core_hours": 2.0, "card_hours": 0.11}, "ωB97M-V": {"core_hours": 0.49, "card_hours": 0.08}, "searches, and other runs": {"core_hours": 582.75, "card_hours": 0.28}}}